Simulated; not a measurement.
{"formula": "K4TiS4", "space_group": "P4_2/nmc", "property": "band gap", "method": {"name": "HSE06, without phonons or spin–orbit coupling, but for the values that name the coupling", "program": "dft", "known_error": "In our tests on 150 semiconductors to which it gave 1 to 4 eV, HSE06 missed the measured gap by 0.3 eV on average, and was up to about 1 eV too narrow in ionic ones."}, "caution": "The crystal's structure or ground state is in some doubt; see the notes after the results.", "structure": {"origin_choice": 2, "cell": {"a": 8.766, "c": 6.811}, "sites": [["K", "8g", 0.25, 0.028, 0.6006], ["Ti", "2a", 0.75, 0.25, 0.75], ["S", "8g", 0.25, 0.537, 0.061]], "relaxed_in": "r²SCAN+rVV10", "starting_structure": "a calculated one from the Alexandria database"}, "values": {"band_gap_eV": 3.74, "gap_type": "direct", "valence_top_at": "Γ", "conduction_bottom_at": "Γ", "least_direct_gap_eV": 3.74, "band_gap_with_spin_orbit_eV": 3.74}, "ground_state": {"method": "r²SCAN+rVV10", "program": "dft", "energy_above_hull_meV_per_atom": 13, "band_gap_eV": 2.9, "magnetic_order": "none"}, "notes_on_the_results": {"notes": ["Spin–orbit coupling doesn't change the gap in r²SCAN on this structure, and so is taken not to change HSE06's.", "The remaining notes are on the crystal's structure and ground state.", "The crystal lies 13 meV per atom above another structure of this formula, one built by analogy with a form of K₄GeS₄, in space group P-43n."]}, "run_times": {"this_property": ["HSE06 single point (18 atoms, 16 k-points): 20 s on 16 vCPUs (Intel Xeon).", "r²SCAN single point, 2 runs (18 atoms): 17 s (16 k-points) and 30 s (72 k-points) on 4 vCPUs (Intel Xeon).", "r²SCAN single point with band energies (18 atoms, 16 k-points, bands at 27 k-points): 9 s on 16 vCPUs (Intel Xeon).", "r²SCAN single point with band energies (18 atoms, 16 k-points, bands at 7 k-points): 13 s on 4 vCPUs (Intel Xeon).", "r²SCAN+SOC single point with band energies (18 atoms, 16 k-points, with a search for the band edges over many further k-points): 22 s on 16 vCPUs (Intel Xeon).", "Together these used 18 vCPU-minutes.", "Of these, the runs added for a study of the band edges with spin–orbit coupling (methods run: r²SCAN, r²SCAN+SOC) used 12 vCPU-minutes.", "A calculation may also rest on runs that weren't added for it."]}}